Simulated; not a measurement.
{"step": "BC* → B* + C*", "face": "tetragonal WSi₂(112)", "about": "Part of a survey of atoms and small clusters of C, B, Si and P, some with N or O, which a precursor or co-reactant might leave in the thermal atomic layer deposition of WSi2 on itself. The slab was cut from the crystal at rev-vdW-DF2's lattice (a = 3.226, c = 7.858 Å), and is 8.4 Å thick, with its lowest 57% of atoms held and Si outermost. In rev-vdW-DF2 it had the lowest surface energy of 19 endings of 9 low-index faces that aren't polar, each in its smallest cell, at chemical potentials midway between those of the film's equilibria with its two neighbouring solids. In rev-vdW-DF2's tests of this slab with Cl, CO and an adatom, a finer k-mesh than the energies' moved an energy of adsorption by up to 0.005 eV (0.3%), a wider cell (where the site was the same) by 0.04 eV (2.4%), and more held layers by 0.09 eV (5.5%), where the percentages are of those energies' mean size. Its outer atoms shift off their symmetric places, in patterns that lie within 0.02 eV a cell of one another. The film is taken to be this form of the crystal, though it may grow in another, or be amorphous.", "method": "Plane-wave PAW DFT in our DFT code. rev-vdW-DF2 made the structures and vibrations, from starts that learned potentials proposed, and r²SCAN+rVV10, optB88-vdW and RPBE are single points on those structures. optB88-vdW is close kin to rev-vdW-DF2, so their agreement shows little, and RPBE has no dispersion, so it binds large fragments too weakly. A star marks what is adsorbed. Each fragment is alone in its cell on a clean face, where a film that grows is crowded and rough. Energies are electronic, with no zero-point energy unless they say so. The slab is W24Si60, with its lowest 48 atoms held, in a cell of 1.24 nm² by 22.5 Å, with a dipole correction. Its k-mesh is 2×2 shifted for structures and 3×3 for energies, which are extrapolated from a Gaussian smearing of 0.2 eV. Each energy had a search for lower electronic states. rev-vdW-DF2's also tested for a magnet, and the other methods have spin only where it found one. Wavenumbers are with the slab held still, so by the reduced mass the stretch of a bond to one of its atoms is too low, by up to about half where that atom is much the lighter. Reactants and products are each at their lowest found, and apart, from runs that aren't among those timed here. Atoms count as bonded within 1.22 times the sum of their covalent radii plus 0.1 Å, and hollows of different stacking aren't told apart.", "search": "The learned potential PET-MAD began 18 scans and 40 guesses with the bonds half made, and refined the lowest, which it also tried at 24 other places. Another learned potential climbed from 32 copies of the lowest tops. DFT tried 2 of the lowest paths, and a lower one may exist. Moves between sites and conformers are taken to be faster than the step. One calculator jumped between all these structures, which is the likely cause of any warning on its trajectory's energy.", "known_errors": ["Against 15 barriers of small molecules on Ru, Rh, Ir and NiAl, derived from measurements (three are those of functionals that match molecular beams, one of them RPBE), the mean absolute error was 0.41 eV (46% of the mean size) in rev-vdW-DF2, 0.50 (55%) in r²SCAN+rVV10, 0.35 (39%) in optB88-vdW and 0.16 (18%) in RPBE. On average rev-vdW-DF2 put the 7 from the gas 0.56 eV (77%) too low, the 5 splittings on the surface 0.29 eV (31%) too low and the 3 recombinations 0.28 eV (22%) too high. In rev-vdW-DF2, 29 differences between them of over 0.2 eV (0.87 on average) were 58% off, and 86% had the right sign. So rev-vdW-DF2 missed our pass mark (0.2 eV and 25%, with differences under 50% off and 85% right in sign). RPBE met it. Trends between faces are barely tested. No measured case had a halogen, a precursor or a large ligand, or was on Mo or a silicide.", "No measured case had B, Si, P, a bare cluster or a C–C scission, and the error in an energy of formation grows with each atom.", "A random 162 steps were searched again on PET-MAD alone, about three times as hard and from another seed. In rev-vdW-DF2 its top was over 0.1 eV lower (about 14% of a typical barrier) in 24, and that much higher in 11. Only 10 of the lower ones were converged saddles that lead to the products, and those were at most 0.5 eV lower.", "As a test of the program alone, VASP made r²SCAN+rVV10 single points on the same structures for 1099 steps of smaller fragments without spin. Its barriers differed from our DFT code's by a mean 0.004 eV (0.6% of their mean size), and by at most 0.03."], "outcome": "The top is a saddle that was converged on DFT's forces, with a negative curvature along its mode. DFT relaxations from its two sides gave the structures before and after it. Those could stop at 0.05 eV/Å, so either may be a shelf and no true minimum.", "top_above_the_reactants_eV": {"rev-vdW-DF2": 1.81, "r²SCAN+rVV10": 2.04, "optB88-vdW": 1.76, "RPBE": 1.83, "range": "0.28 eV, 15% of their mean size (0.28 eV without RPBE)"}, "reaction_energy_eV": {"rev-vdW-DF2": 0.84, "r²SCAN+rVV10": 1.0, "optB88-vdW": 0.82, "RPBE": 0.92, "range": "0.18 eV, 20% of their mean size (0.18 eV without RPBE)", "signs": "agree"}, "rates": {"about": "By transition-state theory, at kT/h over the highest in free energy of the top and the two sides, with no tunnelling, diffusion or count of equivalent paths. Where two fragments meet, a constant is per site, and is to be multiplied by both coverages. The adsorbate's atoms vibrate harmonically on a rigid slab, with imaginary modes and those under 50 cm⁻¹ raised to that, which understates the entropy of what is loosely bound.", "°C": [200, 300, 400], "forward": {"rev-vdW-DF2_zero_point_change_to_the_top_eV": -0.05, "rev-vdW-DF2_prefactor_over_the_top_at_300_°C_per_s": "7.5e+12", "log10_rate_constant_per_s": {"rev-vdW-DF2": [-5.9, -2.6, -0.3], "r²SCAN+rVV10": [-8.3, -4.5, -1.9], "optB88-vdW": [-5.4, -2.2, 0.1], "RPBE": [-6.1, -2.8, -0.4], "range": [2.9, 2.3, 2.0], "range_without_RPBE": [2.9, 2.3, 2.0]}}, "backward": {"rev-vdW-DF2_zero_point_change_to_the_top_eV": -0.04, "rev-vdW-DF2_prefactor_over_the_top_at_300_°C_per_s": "9.6e+12", "log10_rate_constant_per_s": {"rev-vdW-DF2": [3.0, 4.8, 6.0], "r²SCAN+rVV10": [2.3, 4.2, 5.6], "optB88-vdW": [3.3, 5.1, 6.3], "RPBE": [3.7, 5.3, 6.5], "range": [1.4, 1.1, 0.9], "range_without_RPBE": [1.0, 0.9, 0.7]}}}, "in_rev-vdW-DF2": {"apart": {"BC*": "B to 1 Si and 1 W; C to 2 Si and 1 W", "B*": "B to 4 Si and 3 W", "C*": "C to 2 Si and 1 W"}, "along_the_path": {"before": {"eV_against_the_top_on_the_structures_mesh": -1.79, "parting_B1–C2_Å": 1.48, "bonded": "B to 1 Si and 1 W; C to 2 Si and 1 W"}, "top": {"eV_against_the_top_on_the_structures_mesh": 0.0, "parting_B1–C2_Å": 2.35, "bonded": "B to 3 Si and 1 W; C to 2 Si and 1 W"}, "after": {"eV_against_the_top_on_the_structures_mesh": -0.82, "parting_B1–C2_Å": 3.57, "bonded": "B to 4 Si and 3 W; C to 2 Si and 1 W"}}, "at_the_top": {"bonds_to_the_slab_Å": {"B1–Si(s)": [2.01, 2.11, 2.31], "B1–W(s)": [2.18], "C2–Si(s)": [1.82, 1.87], "C2–W(s)": [2.13]}, "bader_charge_e": -2.87, "bader_charges_e": {"B1": -0.97, "C2": -1.91}, "work_function_eV": {"clean": 4.63, "with_it": 4.78}, "d_band_centre_of_the_bonded_atoms_when_clean_eV": -0.31, "largest_move_of_a_slab_atom_Å": 1.1, "wavenumbers_cm-1": "175i 394 419 511 609 708", "structure_Å": "B1 0.00 0.00 -0.08; C2 1.68 1.54 0.48; Si(s) -0.67 1.13 -1.74; W(s) 1.82 0.29 -1.24; Si(s) -2.19 -0.61 -0.49; Si(s) -0.28 -1.78 0.80; Si(s) 0.84 2.91 -0.37; Si(s) 3.51 1.76 0.17"}}, "doubts": ["Some of these results are doubtful; see the notes after them."], "notes_on_the_results": {"doubts": ["B* has an atom of B sunk below the slab's outer ones, and lies 0.58 eV in rev-vdW-DF2 under its lowest pose without that. Sites under a face weren't sought, so another face's or fragment's may have been missed.", "C* moves distant atoms of the slab by up to 0.41 Å, so its energy may include a change of the face itself.", "The top moves an atom of the slab by 1.1 Å, so it doesn't simply lie on the face as that was cut."]}, "run_times": ["a search for a fragment's poses with the learned potential PET-MAD (86 atoms): 239 s on 16 vCPUs (AMD EPYC).", "a search for a step's saddles with the learned potential PET-MAD (86 atoms): 497 s on 16 vCPUs (Intel Xeon).", "rev-vdW-DF2 search for a saddle and its ends in our DFT code, with the learned potential PET-MAD choosing the steps (86 atoms): 1,646 s on 16 vCPUs (Intel Xeon).", "rev-vdW-DF2 relaxation of a slab in our DFT code (84 atoms): 26 s on 16 vCPUs (AMD EPYC).", "rev-vdW-DF2 single point on a slab in our DFT code, with a search for lower electronic states, 3 runs (84 to 86 atoms): 18 to 300 s each on 16 vCPUs (AMD EPYC).", "r²SCAN+rVV10 single point on a slab in our DFT code, with a search for lower electronic states, 2 runs (84 to 86 atoms): 68 to 205 s each on 16 vCPUs (AMD EPYC, Intel Xeon).", "optB88-vdW single point on a slab in our DFT code, with a search for lower electronic states, 2 runs (84 to 86 atoms): 23 to 90 s each on 16 vCPUs (AMD EPYC, Intel Xeon).", "RPBE single point on a slab in our DFT code, with a search for lower electronic states, 2 runs (84 to 86 atoms): 18 to 44 s each on 16 vCPUs (AMD EPYC, Intel Xeon).", "searches for saddles and their ends with a learned potential, and not DFT (86 atoms): 38 s on one shared H100.", "rev-vdW-DF2 force constants of an adsorbate by finite differences in our DFT code (86 atoms): 118 s on 16 vCPUs (AMD EPYC)."]}